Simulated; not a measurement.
{"formula": "BaPt2Si2", "space_group": "C2/c", "property": "surface energy and work function", "of": {"face": "(1 1 0)", "termination": "Ba, with Si at 0.24 Å beneath it as cut"}, "method": {"name": "r²SCAN on a slab", "program": "dft", "known_error": "In our r²SCAN tests, work functions were 0.2 eV too low on average and up to 0.7 (37 faces of 16 crystals), and five elements' mean surface energies within 21% of measurement; compounds' are untested."}, "notes": ["The surface stress is rough: in our test on one face of a metal, it went from 0.8 to 1.9 N/m with the mesh and the thickness.", "The cut breaks 14.6 Ba–Si (3.34 to 3.68 Å), 4.9 Ba–Ba (4.22 Å), 4.9 Ba–Pt (3.70 Å) and 4.9 Pt–Si (2.35 Å) bonds per nm², for the two new faces together.", "The slab is bare and stoichiometric. A learned potential (PET-OMat) chose its cut and starting positions, from which r²SCAN relaxed it. A reconstruction may have been missed, and no other thickness was tried.", "The values leave out spin–orbit coupling."], "structure": {"cell": {"a": 10.798, "b": 6.907, "c": 7.775, "beta": 131.99}, "sites": [["Ba", "4e", 0, 0.1188, 0.25], ["Pt", "8f", 0.1212, 0.3998, 0.7097], ["Si", "8f", 0.1771, 0.3422, 0.0653]], "relaxed_in": "r²SCAN", "starting_structure": "a guess, made by putting other elements into another crystal's structure, and relaxing or resizing it with learned potentials", "slab": {"atoms": 30, "thickness_A": 15.7, "surface_cell": {"a": 6.41, "b": 6.73, "gamma": 72.5}}}, "values": {"surface_energy_J_per_m2": 0.95, "work_function_eV": 2.64, "tensile_surface_stress_averaged_over_directions_N_per_m": 0.1, "outer_atoms_move_out_from_slab_middle_A": {"Ba": -0.1}}, "ground_state": {"method": "r²SCAN", "program": "dft", "energy_above_hull_meV_per_atom": 0, "magnetic_order": "none"}, "run_times": {"this_property": ["The learned potential PET-OMat, first guess at the structure, which DFT may not use (10 atoms): 10 s on 4 vCPUs (AMD EPYC).", "The learned potential PET-OMat, screening and relaxations of candidate slabs, 3 runs (at most 112 atoms): from 75 s (1 face) to 2.3 min (15 faces) on 16 vCPUs, summing to 5.0 min.", "r²SCAN relaxation in a fixed cell, 3 runs (cell with vacuum): from 89 s (30 atoms, 36 k-points, 6 steps) to 1.7 min (30 atoms, 36 k-points, 5 steps) on 16 vCPUs (Intel Xeon), summing to 4.9 min.", "r²SCAN single point, 6 runs: from 26 s (10 atoms, 972 k-points) to 2.2 min (10 atoms, 945 k-points) on 16 vCPUs (Intel Xeon), summing to 7.9 min.", "Together these used 4.8 vCPU-hours.", "These runs were for 3 cuts of its faces together."]}}